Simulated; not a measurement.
{"formula": "Ag3VCl2F6", "space_group": "C2/m", "property": "electric field gradients and quadrupole couplings", "method": {"name": "r²SCAN", "program": "dft", "known_error": "In our tests on 74 crystals, 83 quadrupole couplings of various elements lay typically 10% from the measured ones, and within 25% four times in five, though small ones can be far off."}, "notes": ["The gradients are for atoms at rest. Vzz is the tensor's principal value of largest size. A coupling is the size of eQVzz/h, for the isotope's tabulated quadrupole moment Q (Stone, IAEA, INDC(NDS)-0833, 2021). A site's number counts its element's sites in the structure's order.", "The remaining notes are on the crystal's structure and ground state.", "r²SCAN puts Cu's and Ag's filled d levels too high, so such a compound's gap is typically 1 to 2 eV too narrow, and can close."], "values": {"sites": {"Ag1": {"Vzz_1e21_V_per_m2": -8.69, "asymmetry": 0.68}, "Ag2": {"Vzz_1e21_V_per_m2": -11.1, "asymmetry": 0.24}, "V": {"Vzz_1e21_V_per_m2": -2.43, "asymmetry": 0.18, "isotope": "51V", "quadrupole_coupling_size_MHz": 3.05, "highest_NQR_line_MHz": 0.652}, "Cl": {"Vzz_1e21_V_per_m2": 8.68, "asymmetry": 0.75, "Vzz_axis": "at 44° to its shortest bond (to Ag)", "isotope": "35Cl", "quadrupole_coupling_size_MHz": 17.1, "highest_NQR_line_MHz": 9.33}, "F1": {"Vzz_1e21_V_per_m2": 5.47, "asymmetry": 0.08}, "F2": {"Vzz_1e21_V_per_m2": 6.51, "asymmetry": 0.37}}}, "structure": {"cell": {"a": 13.177, "b": 6.646, "c": 4.578, "beta": 90.29}, "sites": [["Ag", "2a", 0, 0, 0], ["Ag", "4f", 0.25, 0.25, 0.5], ["V", "2d", 0, 0.5, 0.5], ["Cl", "4i", 0.1848, 0, 0.1505], ["F", "4i", 0.3911, 0, 0.7316], ["F", "8j", 0.0599, 0.3072, 0.7154]], "relaxed_in": "r²SCAN", "starting_structure": "a calculated one from the Alexandria database"}, "ground_state": {"method": "r²SCAN", "program": "dft", "energy_above_hull_meV_per_atom": 0, "magnetic_order": "none"}, "notes_on_the_results": {"notes": ["By Löwdin's projections, Cl's p orbital along the axis of Vzz holds 1.77 electrons, and the two across it 1.89 each on average. These counts move charge from anions to cations, so they compare only between sites with like neighbours, and to about 0.03 electron. In our tests an imbalance of under 0.2 electron followed the gradient poorly."]}, "run_times": {"this_property": ["r²SCAN single point with electric field gradients (12 atoms, 192 k-points): 30 s on 4 vCPUs (Intel Xeon).", "r²SCAN single point (12 atoms, 192 k-points): 30 s on 4 vCPUs (Intel Xeon).", "Together these used 4.0 vCPU-minutes."]}}